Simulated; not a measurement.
{"formula": "Ba3SrAl8", "space_group": "R3m", "property": "electric field gradients and quadrupole couplings", "method": {"name": "r²SCAN", "program": "dft", "known_error": "In our tests on 74 crystals, 83 quadrupole couplings of various elements lay typically 10% from the measured ones, and within 25% four times in five, though small ones can be far off."}, "notes": ["The gradients are for atoms at rest. Vzz is the tensor's principal value of largest size. A coupling is the size of eQVzz/h, for the isotope's tabulated quadrupole moment Q (Stone, IAEA, INDC(NDS)-0833, 2021). A site's number counts its element's sites in the structure's order."], "values": {"sites": {"Ba1": {"Vzz_1e21_V_per_m2": null}, "Ba2": {"Vzz_1e21_V_per_m2": null}, "Ba3": {"Vzz_1e21_V_per_m2": -1.5, "asymmetry": 0.0, "isotope": "137Ba", "quadrupole_coupling_size_MHz": 8.54, "highest_NQR_line_MHz": 4.27}, "Sr": {"Vzz_1e21_V_per_m2": null}, "Al1": {"Vzz_1e21_V_per_m2": 0.7, "asymmetry": 0.0, "Vzz_axis": "along c", "isotope": "27Al", "quadrupole_coupling_size_MHz": 2.5, "highest_NQR_line_MHz": 0.749}, "Al2": {"Vzz_1e21_V_per_m2": 1.16, "asymmetry": 0.0, "Vzz_axis": "along c", "isotope": "27Al", "quadrupole_coupling_size_MHz": 4.09, "highest_NQR_line_MHz": 1.23}, "Al3": {"Vzz_1e21_V_per_m2": 0.94, "asymmetry": 0.07, "Vzz_axis": "at 30° to its shortest bond (to Al)", "isotope": "27Al", "quadrupole_coupling_size_MHz": 3.33, "highest_NQR_line_MHz": 0.997}, "Al4": {"Vzz_1e21_V_per_m2": 0.9, "asymmetry": 0.07, "Vzz_axis": "at 39° to its shortest bond (to Al)", "isotope": "27Al", "quadrupole_coupling_size_MHz": 3.2, "highest_NQR_line_MHz": 0.958}}}, "structure": {"cell": {"a": 5.968, "c": 29.308}, "sites": [["Ba", "3a", 0, 0, 0], ["Ba", "3a", 0, 0, 0.125], ["Ba", "3a", 0, 0, 0.4996], ["Sr", "3a", 0, 0, 0.6249], ["Al", "3a", 0, 0, 0.3129], ["Al", "3a", 0, 0, 0.8117], ["Al", "9b", 0.1665, 0.8335, 0.8968], ["Al", "9b", 0.1668, 0.8332, 0.3946]], "relaxed_in": "r²SCAN", "starting_structure": "a calculated one from the Alexandria database"}, "ground_state": {"method": "r²SCAN", "program": "dft", "energy_above_hull_meV_per_atom": 55, "magnetic_order": "none"}, "notes_on_the_results": {"notes": ["In 10²¹ V/m², Vzz comes out as +1.09 (asymmetry 0.00) at Ba1, −0.54 (asymmetry 0.00) at Ba2 and +0.01 (asymmetry 0.00) at Sr. That isn't given as a value, since it changes much with the k-points.", "By Löwdin's projections, Al2's p orbital along the axis of Vzz holds 0.61 electrons, and the two across it 0.71 each on average; Al3's p orbital along the axis of Vzz holds 0.62 electrons, and the two across it 0.72 each on average; Al4's p orbital along the axis of Vzz holds 0.62 electrons, and the two across it 0.72 each on average. These counts move charge from anions to cations, so they compare only between sites with like neighbours, and to about 0.03 electron. In our tests an imbalance of under 0.2 electron followed the gradient poorly.", "At Ba3, a coarser mesh of k-points may change the gradient by up to a quarter, or by 0.04 × 10²¹ V/m² where it is small."]}, "run_times": {"this_property": ["r²SCAN single point with electric field gradients (12 atoms, 784 k-points): 11 s on 16 vCPUs (AMD EPYC).", "r²SCAN single point with electric field gradients (12 atoms, 338 k-points): 24 s on 4 vCPUs (AMD EPYC).", "r²SCAN single point (12 atoms, 338 k-points): 29 s on 4 vCPUs (AMD EPYC).", "Together these used 6.5 vCPU-minutes."]}}